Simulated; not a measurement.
{"step": "Mo(NH2)Cl* + H* → Mo(NH2)* + HCl*", "face": "β-Mo₂N(001)", "about": "Part of a network of reactions for the thermal atomic layer deposition of Mo2N on itself. The slab was cut from the crystal at rev-vdW-DF2's lattice (a = 4.244, c = 7.987 Å), and is 10.3 Å thick, with its lowest 67% of atoms held and Mo and N outermost. In rev-vdW-DF2 it had the lowest surface energy of 12 endings with the film's own formula, of 8 low-index faces that aren't polar, each in its smallest cell. In rev-vdW-DF2's tests of this slab with Cl, CO and an adatom, a finer k-mesh than the energies' moved an energy of adsorption by up to 0.03 eV (1.3%), a wider cell (where the site was the same) by 0.01 eV (0.4%), and more held layers by 0.01 eV (0.6%), where the percentages are of those energies' mean size. In rev-vdW-DF2 3.5% of the bulk crystal's phonon modes are imaginary, down to 125i cm⁻¹, so it may distort, though this slab didn't. By that functional's static energies this ending would take up more N wherever the film is stable, so a lone fragment here binds to a face that would probably be partly covered. Vibrations are taken on a rigid slab, so by the reduced mass the stretch of a bond to one of its N, other than H's, can be a quarter or more too low. The film is taken to be this form of the crystal, though it may grow in another, or be amorphous.", "method": "Plane-wave PAW DFT in our DFT code. rev-vdW-DF2 made the structures and vibrations, from starts that learned potentials proposed, and r²SCAN+rVV10, optB88-vdW and RPBE are single points on those structures. optB88-vdW is close kin to rev-vdW-DF2, so their agreement shows little, and RPBE has no dispersion, so it binds large fragments too weakly. A star marks what is adsorbed. Each fragment is alone in its cell on a clean face, where a film that grows is crowded and rough. Energies are electronic, with no zero-point energy unless they say so. The slab is Mo72N36, with its lowest 72 atoms held, in a cell of 1.08 nm² by 27.5 Å, with a dipole correction. Its k-mesh is 2×2 shifted for structures and 3×3 shifted for energies, which are extrapolated from a Gaussian smearing of 0.2 eV. Each energy had a search for lower electronic states. rev-vdW-DF2's also tested for a magnet, and the other methods have spin only where it found one. Wavenumbers are with the slab held still, so by the reduced mass the stretch of a bond to one of its atoms is too low, by up to about half where that atom is much the lighter. Reactants and products are each at their lowest found, and apart, from runs that aren't among those timed here. Atoms count as bonded within 1.22 times the sum of their covalent radii plus 0.1 Å, and hollows of different stacking aren't told apart.", "search": "The learned potential PET-MAD began 36 scans and 80 guesses with the bonds half made, and refined the lowest, which it also tried at 24 other places. Another learned potential climbed from 32 copies of the lowest tops. DFT tried 2 of the lowest paths, and a lower one may exist. Moves between sites and conformers are taken to be faster than the step. One calculator jumped between all these structures, which is the likely cause of any warning on its trajectory's energy.", "known_errors": ["Against 15 barriers of small molecules on Ru, Rh, Ir and NiAl, derived from measurements (three are those of functionals that match molecular beams, one of them RPBE), the mean absolute error was 0.41 eV (46% of the mean size) in rev-vdW-DF2, 0.50 (55%) in r²SCAN+rVV10, 0.35 (39%) in optB88-vdW and 0.16 (18%) in RPBE. On average rev-vdW-DF2 put the 7 from the gas 0.56 eV (77%) too low, the 5 splittings on the surface 0.29 eV (31%) too low and the 3 recombinations 0.28 eV (22%) too high. In rev-vdW-DF2, 29 differences between them of over 0.2 eV (0.87 on average) were 58% off, and 86% had the right sign. So rev-vdW-DF2 missed our pass mark (0.2 eV and 25%, with differences under 50% off and 85% right in sign). RPBE met it. Trends between faces are barely tested. No measured case had a halogen, a precursor or a large ligand, or was on Mo or a silicide.", "In all 26 whole reactions that were checked against tabulated enthalpies (of metal halides, carbonyls and RuO₄), all four methods put the way from the gaseous precursor to the film too far uphill, by a mean 1.6 to 1.9 eV a molecule (47% to 57% of the mean size). Their spread doesn't show this error, and how it's shared among the steps is unknown.", "A random 162 steps were searched again on PET-MAD alone, about three times as hard and from another seed. In rev-vdW-DF2 its top was over 0.1 eV lower (about 14% of a typical barrier) in 24, and that much higher in 11. Only 10 of the lower ones were converged saddles that lead to the products, and those were at most 0.5 eV lower.", "As a test of the program alone, VASP made r²SCAN+rVV10 single points on the same structures for 1099 steps of smaller fragments without spin. Its barriers differed from our DFT code's by a mean 0.004 eV (0.6% of their mean size), and by at most 0.03."], "outcome": "The top is a saddle that was converged on DFT's forces, with a negative curvature along its mode. DFT relaxations from its two sides gave the structures before and after it. Those could stop at 0.05 eV/Å, so either may be a shelf and no true minimum. It's the highest point of a path of several stages, not all of which DFT followed.", "top_above_the_reactants_eV": {"r²SCAN+rVV10": 3.22, "optB88-vdW": 3.01, "RPBE": 2.92}, "reaction_energy_eV": {"rev-vdW-DF2": 2.66, "r²SCAN+rVV10": 2.72, "optB88-vdW": 2.68, "RPBE": 2.63, "range": "0.09 eV, 3% of their mean size (0.06 eV without RPBE)", "signs": "agree"}, "rates": {"about": "By transition-state theory, at kT/h over the highest in free energy of the top and the two sides, with no tunnelling, diffusion or count of equivalent paths. Where two fragments meet, a constant is per site, and is to be multiplied by both coverages. The adsorbate's atoms vibrate harmonically on a rigid slab, with imaginary modes and those under 50 cm⁻¹ raised to that, which understates the entropy of what is loosely bound.", "°C": [200, 300, 400], "forward": {"rev-vdW-DF2_zero_point_change_to_the_top_eV": -0.05, "rev-vdW-DF2_prefactor_over_the_top_at_300_°C_per_s": "3.8e+13", "log10_rate_constant_per_s": {"rev-vdW-DF2": [-17.8, -12.3, -8.4], "r²SCAN+rVV10": [-20.3, -14.3, -10.1], "optB88-vdW": [-18.1, -12.5, -8.6], "RPBE": [-17.2, -11.7, -7.9], "range": [3.1, 2.6, 2.2], "range_without_RPBE": [2.5, 2.0, 1.7]}}, "backward": {"rev-vdW-DF2_zero_point_change_to_the_top_eV": -0.09, "rev-vdW-DF2_prefactor_over_the_top_at_300_°C_per_s": "9.0e+11", "log10_rate_constant_per_s": {"rev-vdW-DF2": [9.5, 9.9, 10.2], "r²SCAN+rVV10": [7.7, 8.4, 9.0], "optB88-vdW": [9.4, 9.9, 10.2], "RPBE": [9.8, 10.2, 10.5], "range": [2.1, 1.8, 1.5], "range_without_RPBE": [1.8, 1.5, 1.2]}}}, "in_rev-vdW-DF2": {"apart": {"Mo(NH2)Cl*": "Mo to 4 Mo; Cl to 1 Mo; N to 1 Mo", "H*": "H to 4 Mo", "Mo(NH2)*": "Mo to 5 Mo and 1 N; N to 1 Mo", "HCl*": "Cl to 1 Mo"}, "along_the_path": {"before": {"eV_against_the_top_on_the_structures_mesh": -2.61, "parting_Mo1–Cl2_Å": 2.37, "forming_Cl2–H6_Å": 2.66, "bonded": "Mo to 4 Mo; Cl to 1 Mo; N to 1 Mo"}, "top": {"eV_against_the_top_on_the_structures_mesh": 0.0, "parting_Mo1–Cl2_Å": 2.37, "forming_Cl2–H6_Å": 1.49, "bonded": "Mo to 4 Mo; Cl to 1 Mo; N to 1 Mo"}, "after": {"eV_against_the_top_on_the_structures_mesh": -0.38, "parting_Mo1–Cl2_Å": 2.52, "forming_Cl2–H6_Å": 1.33, "bonded": "Mo to 5 Mo; N to 1 Mo"}}, "at_the_top": {"bonds_to_the_slab_Å": {"Mo1–Mo(s)": [2.4, 2.83, 2.85, 2.89], "Cl2–Mo(s)": [2.9], "N3–Mo(s)": [2.14]}, "own_bonds_Å": {"Mo1–Cl2": 2.37, "Mo1–N3": 2.08, "N3–H4": 1.03, "N3–H5": 1.03, "Cl2–H6": 1.49}, "bader_charge_e": -0.3, "bader_charges_e": {"Mo1": 0.51, "Cl2": -0.4, "N3": -1.18, "H4": 0.35, "H5": 0.36, "H6": 0.04}, "work_function_eV": {"clean": 4.15, "with_it": 3.78}, "d_band_centre_of_the_bonded_atoms_when_clean_eV": -0.3, "largest_move_of_a_slab_atom_Å": 0.24, "wavenumbers_cm-1": "624i 55 92 109 117 188 197 255 367 413 522 601 691 718 1048 1468 3316 3399", "structure_Å": "Mo1 0.00 0.00 1.58; Cl2 1.65 1.42 2.52; N3 -1.61 -1.28 1.83; H4 -1.38 -2.17 2.29; H5 -2.47 -0.90 2.25; H6 1.43 0.62 3.76; Mo(s) 1.28 1.63 -0.35; Mo(s) -1.72 -1.37 -0.30; Mo(s) 1.16 -1.26 -0.11; Mo(s) -1.59 1.53 -0.22"}}, "doubts": ["Some of these results are doubtful; see the notes after them."], "notes_on_the_results": {"doubts": ["Mo(NH2)Cl* had the program's warning on its electronic state: density in vacuum."]}, "run_times": ["a search for a fragment's poses with the learned potential PET-MAD (113 atoms): 488 s on 16 vCPUs (AMD EPYC).", "a search for a step's saddles with the learned potential PET-MAD (114 atoms): 3,087 s on 16 vCPUs (AMD EPYC).", "rev-vdW-DF2 search for a saddle and its ends in our DFT code, with the learned potential PET-MAD choosing the steps, 2 runs (114 atoms): 1,496 to 3,844 s each on 16 vCPUs (AMD EPYC, Intel Xeon).", "rev-vdW-DF2 relaxation of a slab in our DFT code (108 atoms): 56 s on 16 vCPUs (AMD EPYC).", "rev-vdW-DF2 single point on a slab in our DFT code, with a search for lower electronic states, 3 runs (108 to 114 atoms): 31 to 1,487 s each on 16 vCPUs (AMD EPYC, Intel Xeon).", "r²SCAN+rVV10 single point on a slab in our DFT code, with a search for lower electronic states, 2 runs (108 to 114 atoms): 227 to 779 s each on 16 vCPUs (AMD EPYC, Intel Xeon).", "optB88-vdW single point on a slab in our DFT code, with a search for lower electronic states, 2 runs (108 to 114 atoms): 95 to 173 s each on 16 vCPUs (Intel Xeon).", "RPBE single point on a slab in our DFT code, with a search for lower electronic states, 2 runs (108 to 114 atoms): 122 to 208 s each on 16 vCPUs (Intel Xeon).", "searches for saddles and their ends with a learned potential, and not DFT (114 atoms): 40 s on one shared H100.", "rev-vdW-DF2 force constants of an adsorbate by finite differences in our DFT code (114 atoms): 981 s on 16 vCPUs (AMD EPYC)."]}